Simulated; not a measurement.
{"formula": "MgZnPdF6", "space_group": "P-31c", "property": "refractive index and optical absorption", "method": {"name": "r²SCAN by independent particles, moved to HSE06's gap, without excitons, local fields, phonons or spin–orbit coupling", "program": "dft", "known_error": "We have no test on magnets, and in our tests on 54 other crystals with direct gaps over 1.2 eV, it missed the refractive index measured below the gap by 3% on average."}, "notes": ["In a magnet one shift for all transitions is crude, and those within an ion's own shell, which colour many such crystals, are missing.", "The onsets share the error of HSE06's gap. In our one test on a magnet of a 4d or 5d metal HSE06's gap was about 2 eV wider than the measured one, and in 44 magnetic insulators of 3d metals it missed by 0.7 eV on average.", "The remaining notes are on the crystal's structure and ground state.", "r²SCAN can choose the wrong magnetic order, or give one to a crystal that really has none."], "caution": "The crystal's structure or ground state is in some doubt; see the notes after the results.", "values": {"refractive_index_at_long_wavelengths": 1.56, "electronic_permittivity": 2.44, "refractive_index_at_589_nm": 1.58, "birefringence_at_long_wavelengths": 0.008, "birefringence_at_589_nm": 0.006, "abbe_number": 38, "onset_of_direct_absorption_at_1_per_μm_eV": 4.31, "onset_above_band_gap_eV": 0.01, "onset_of_direct_absorption_at_10_per_μm_eV": 4.33, "direct_absorption_at_589_nm_per_μm": 0, "efficiency_of_an_ideal_solar_cell_0.5_μm_thick_by_direct_absorption_percent": 0.0}, "structure": {"cell": {"a": 5.219, "c": 9.154}, "sites": [["Mg", "2c", "1/3", "2/3", 0.25], ["Zn", "2d", "2/3", "1/3", 0.25], ["Pd", "2b", 0, 0, 0], ["F", "12i", 0.0061, 0.3524, 0.1341]], "relaxed_in": "r²SCAN", "starting_structure": "a calculated one from the Alexandria database"}, "ground_state": {"method": "r²SCAN", "program": "dft", "energy_above_hull_meV_per_atom": 30, "magnetic_order": "antiferromagnetic"}, "notes_on_the_results": {"notes": ["Every transition is moved up by 1.82 eV, which makes the least direct gap 4.31 eV, as in HSE06. That is also its band gap, to within 0.02 eV.", "The transition across r²SCAN's least direct gap, at M, is forbidden or nearly so: its Kane energy 2|p|²/m is under 0.01 eV. No transition at that point up to 3.0 eV higher has a mean Kane energy of 1 eV. But absorption is strong just above that gap, so the transition across the least direct gap doesn't describe the edge.", "Up to 11 eV, the mean ε₂, smoothed, has 5 peaks, of which the lowest in energy and the most prominent are 1.2 at 4.4 eV, 0.30 at 5.2 eV, 1.3 at 5.8 eV and 2.7 at 7.7 eV.", "The remaining notes are on the crystal's structure and ground state.", "Without a U, the gap in r²SCAN of a compound with moments on an open d shell can be several times too narrow."]}, "run_times": {"this_property": ["HSE06 single point with band energies (18 atoms, 48 k-points, bands at 3 k-points, spin-polarised): 1.8 min on 16 vCPUs (AMD EPYC).", "r²SCAN single point with independent-particle optics, 2 runs (18 atoms, 196 k-points, spin-polarised): 26 s (1 k-point for the optics, 35 empty bands) and 7.5 min (60 empty bands) on 16 vCPUs (AMD EPYC).", "Together these used 2.6 vCPU-hours."]}}